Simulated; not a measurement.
{"formula": "Cd2Si(P2O7)2", "space_group": "C2/c", "property": "surface energy and band edges", "of": {"face": "(0 0 1)", "termination": "O, with O at 0.43 Å and P at 0.88 Å beneath it as cut"}, "method": {"name": "r²SCAN on a slab", "program": "dft"}, "notes": ["The cut breaks 4.5 Cd–O (2.35 Å) and 4.5 P–O (1.60 Å) bonds per nm², for the two new faces together.", "The slab is bare and stoichiometric. A learned potential (PET-OMat) chose its cut and starting positions, from which r²SCAN relaxed it, with its middle held.", "The remaining notes are on the crystal's structure and ground state.", "The gap in r²SCAN is typically 20 to 30% too narrow, by our tests."], "caution": "Some of these results are doubtful; see the notes after them.", "structure": {"cell": {"a": 17.321, "b": 5.171, "c": 12.545, "beta": 103.38}, "sites": [["Cd", "8f", 0.2446, 0.1561, 0.1317], ["Si", "4e", 0, 0.8588, 0.25], ["P", "8f", 0.118, 0.3543, 0.6295], ["P", "8f", 0.1314, 0.1746, 0.4139], ["O", "8f", 0.0415, 0.3237, 0.6751], ["O", "8f", 0.0636, 0.04, 0.3285], ["O", "8f", 0.089, 0.2114, 0.5139], ["O", "8f", 0.1323, 0.3663, 0.1146], ["O", "8f", 0.1476, 0.431, 0.3704], ["O", "8f", 0.1863, 0.1993, 0.6974], ["O", "8f", 0.2, 0.0086, 0.9508]], "relaxed_in": "r²SCAN", "starting_structure": "a calculated one from the Materials Project", "slab": {"atoms": 84, "thickness_A": 24.4, "surface_cell": {"a": 5.17, "b": 9.04, "gamma": 106.6}}}, "values": {"surface_energy_J_per_m2": null, "ionisation_energy_eV": null, "electron_affinity_eV": null}, "ground_state": {"method": "r²SCAN", "program": "dft", "energy_above_hull_meV_per_atom": 4, "magnetic_order": "none"}, "notes_on_the_results": {"notes": ["More than 3.5 Å below the face, neighbouring atoms move 0.5 Å against each other as the slab relaxes, so it may no longer be a piece of this crystal. So its figures are unreliable, and none is given as a value.", "The remaining notes are on the crystal's structure and ground state.", "Learned potentials relaxed some other structures of this formula and put them higher, and DFT didn't calculate them, so one may still be lower."], "on_the_method": {"known_error": "None applies, since it gives no value."}}, "run_times": {"this_property": ["The learned potential PET-OMat, first guess at the structure, which DFT may not use (42 atoms): 8 s on 4 vCPUs (AMD EPYC).", "The learned potential PET-OMat, screening and relaxations of candidate slabs, 3 runs (at most 128 atoms): from 3.4 min (1 face) to 24 min (13 faces) on 16 vCPUs (AMD EPYC), summing to 33 min.", "r²SCAN relaxation in a fixed cell, 6 runs (cell with vacuum): from 30 s (42 atoms, 8 k-points, 8 steps) to 8.2 min (210 atoms, 4 k-points, 11 steps) on 16 vCPUs, summing to 16 min.", "r²SCAN single point, 10 runs: from 14 s (42 atoms, 24 k-points) to 3.2 min (210 atoms, 6 k-points, cell with vacuum) on 16 vCPUs (Intel Xeon), summing to 9.6 min.", "r²SCAN single point with band energies, 3 runs (cell with vacuum): from 1.7 min (84 atoms, 12 k-points, bands at 22 k-points) to 10 min (210 atoms, 6 k-points, bands at 14 k-points) on 16 vCPUs (Intel Xeon), summing to 14 min.", "r²SCAN single point with band energies, 2 runs (42 atoms, bands at 1 k-point): 34 s (15 k-points) and 37 s (16 k-points) on 4 vCPUs (Intel Xeon).", "HSE06 single point with band energies (42 atoms, 15 k-points, bands at 2 k-points): 57 s on 16 vCPUs (Intel Xeon).", "HSE06 single point (84 atoms, 3 k-points, cell with vacuum): 1.8 min on 16 vCPUs (Intel Xeon).", "Together these used 20 vCPU-hours.", "These runs were for 3 cuts of its faces together."]}}